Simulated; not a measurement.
{"formula": "Cr2Pd9Pt", "space_group": "P4/mmm", "property": "Bader charges", "method": {"name": "r²SCAN, with Bader's analysis of the density", "program": "our DFT code", "known_error": "In our tests on over 100 crystals, our DFT code's and VASP's mean charges of an element differed by 0.01 e in the median, and by about 0.3 e at most, in perchlorates, where our DFT code's match a calculation with all the electrons."}, "notes": ["Sites are numbered by element in the order of the structure's list, and are given only where an element's atoms differ by 0.05 e or more.", "A Bader charge is not an oxidation state: in a salt it's usually smaller, and in an alloy it also counts how the atoms share the space.", "Our own script averages the atoms' charges, and gives any maximum of the density on a bond between two like atoms of a non-metal or metalloid to those atoms.", "Electrons between the atoms, as in an electride, count as an atom's unless the density has a maximum there.", "The values leave out spin–orbit coupling.", "The remaining notes are on the crystal's structure and ground state.", "r²SCAN puts the magnetic metals Cr, Fe and Co too low in energy beside many of their compounds, so one that has been made can seem unstable, most of all where that element is among its competing phases.", "r²SCAN can give a metal moments that are too large, or that the real one lacks, and can choose the wrong order."], "values": {"mean_charges_e": {"Cr": 1.04, "Pd": -0.2, "Pt": -0.25}, "charges_of_unlike_sites_e": {"Pd1": 0.05, "Pd2": -0.33, "Pd3": -0.31, "Pd4": -0.15}, "mean_basin_volumes_Å3": {"Cr": 10.6, "Pd": 15.5, "Pt": 17.1}}, "structure": {"cell": {"a": 3.889, "c": 11.738}, "sites": [["Cr", "2g", 0, 0, 0.3336], ["Pd", "1c", 0.5, 0.5, 0], ["Pd", "2e", 0, 0.5, 0.5], ["Pd", "2h", 0.5, 0.5, 0.3356], ["Pd", "4i", 0, 0.5, 0.1708], ["Pt", "1a", 0, 0, 0]], "relaxed_in": "r²SCAN", "starting_structure": "a calculated one from the Alexandria database"}, "ground_state": {"method": "r²SCAN", "program": "our DFT code", "energy_above_hull_meV_per_atom": 25, "magnetic_order": "antiferromagnetic"}, "run_times": {"this_property": ["Our DFT code, r²SCAN single point with Bader charges (24 atoms, 294 k-points, spin-polarised): 94 s on 16 vCPUs (AMD EPYC)."]}}